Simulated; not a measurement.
{"formula": "Sn3TeSe8", "space_group": "R-3m", "property": "band gap", "method": {"name": "HSE06, without phonons or spin–orbit coupling, but for the values that name the coupling", "program": "dft"}, "notes": ["HSE06's band edges were sought on its k-mesh, at points where the ground state's bands lie at or near their edges, and where its own levels pointed to a narrower gap. So a place that symmetry doesn't fix is usually taken from those bands, and is only rough.", "The change that spin–orbit coupling makes to the gap is from HSE06 made self-consistent with it.", "Coordinates of k are in the reciprocal axes of the conventional cell."], "caution": "The crystal's structure or ground state is in some doubt; see the notes after the results.", "structure": {"cell": {"a": 7.705, "c": 18.905}, "sites": [["Sn", "9d", 0.5, 0, 0.5], ["Te", "3b", 0, 0, 0.5], ["Se", "6c", 0, 0, 0.2492], ["Se", "18h", 0.1618, 0.8382, 0.0815]], "relaxed_in": "r²SCAN+rVV10", "starting_structure": "a calculated one from the Alexandria database"}, "values": {"band_gap_eV": 0.3, "gap_type": "indirect", "valence_top_at": "near k = (0.28, 0.43, 0.51)", "conduction_bottom_at": "Γ", "least_direct_gap_eV": 1.19, "least_direct_gap_at": "Γ", "band_gap_with_spin_orbit_eV": 0.3, "least_direct_gap_with_spin_orbit_eV": 1.08}, "ground_state": {"method": "r²SCAN+rVV10", "program": "dft", "energy_above_hull_meV_per_atom": 14, "band_gap_eV": 0.0, "band_gap_with_spin_orbit_eV": 0.0, "magnetic_order": "none"}, "notes_on_the_results": {"notes": ["The remaining notes are on the crystal's structure and ground state.", "The crystal's relaxation began in space group C2/m with 12 atoms in the primitive cell, and ended within 0.03 Å of the higher symmetry of space group R-3m.", "The ground state's bands, in r²SCAN+rVV10, touch or overlap only slightly, and that functional can close a real gap."], "on_the_method": {"known_error": "In our tests on 27 semiconductors to which it gave under 1 eV, HSE06 missed the measured gap by 0.2 eV on average."}}, "run_times": {"this_property": ["HSE06 single point with band energies, 3 runs (12 atoms, bands at 4 k-points): from 29 s (16 k-points) to 58 s (48 k-points) on 16 vCPUs (AMD EPYC), summing to 2.1 min.", "HSE06+SOC single point with band energies (12 atoms, 48 k-points, bands at 1 k-point): 4.7 min on 32 vCPUs (AMD EPYC).", "Together these used 3.1 vCPU-hours."]}}